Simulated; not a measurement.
{"formula": "BaMg2Si2O7", "space_group": "C2/c", "property": "orbital make-up of the electronic states", "method": {"name": "r²SCAN, with Löwdin's projections of the states", "program": "our DFT code", "known_error": "In our tests on 61 crystals, our DFT code and VASP agreed within 0.05 eV on a centre and 1 point on a share nine times in ten, but another choice of orbitals often changes a share by 10 to 60% of itself, and typically moves a centre by 0.1 eV, or by 0.3 for an early metal's d and 0.7 for a metal's p."}, "notes": ["Our DFT code projects the states on free atoms' orbitals, made orthogonal by Löwdin's method, and our own script averages over energy, so counts and shares are approximate.", "A shell's centre is the mean energy of the middle 80% of its filled states, over all its element's atoms, and its marks are the means around their 10% and 90% points. Its count includes its share of the bonds, so a formally empty shell has one too.", "What a shell has below the lowest energy that is counted, as in the 2s bands of N, O and F, is left out, so its count can be short.", "Energies are from the valence-band top, and states are counted down to −12 eV, or −17 for Ba 5p. A shell may have gaps between its marks, so its centre is a mean and needn't be a level. Weight in a distant band can pull a mark far out, and the centre too.", "The shares of the highest filled and the lowest empty state are means over any states that are degenerate with them. Those within 0.3 eV can differ, since a flatter band nearby can outweigh that state.", "The empty d shell of Ba is projected on for the shares, and not for the counts.", "The d shell of Ba is wide enough to take in part of the neighbours' states, so its weight in the filled states can be too high.", "These states are calculated without spin–orbit coupling, which would split Ba 5p.", "The remaining notes are on the crystal's structure and ground state.", "The gap in r²SCAN is typically 20 to 30% too narrow, by our tests."], "caution": "Some of these results are doubtful; see the notes after them.", "values": {"filled_shells": {"Ba 5p": {"electrons_per_atom": 5.9, "centre_eV": -10.0, "lower_mark_eV": -10.1, "upper_mark_eV": -9.3}, "Si 3p": {"electrons_per_atom": 0.9, "centre_eV": -3.57, "lower_mark_eV": -5.5, "upper_mark_eV": -1.8}, "O 2p": {"electrons_per_atom": 5.3, "centre_eV": -2.0, "lower_mark_eV": -4.7, "upper_mark_eV": -0.3}}, "shares_within_0.3_eV_of_the_valence_band_top_percent": {"O 2p": 97, "Ba 5d": 1, "the rest": 2}, "shares_within_0.3_eV_of_the_conduction_band_bottom_percent": {"Ba 5d": 3, "O 2p": 2, "Si 3p": 1, "the rest": 94}, "shares_of_the_highest_filled_state_percent": {"O 2p": 97, "Ba 5d": 1, "the rest": 2}, "shares_of_the_lowest_empty_state_percent": {"Ba 5d": 2, "O 2p": 1, "the rest": 97}}, "structure": {"cell": {"a": 7.245, "b": 12.688, "c": 13.755, "beta": 90.21}, "sites": [["Ba", "8f", 0.1996, 0.0179, 0.1204], ["Mg", "4e", 0, 0.2293, 0.25], ["Mg", "4e", 0, 0.7691, 0.25], ["Mg", "8f", 0.0391, 0.235, 0.5095], ["Si", "8f", 0.1762, 0.3957, 0.6207], ["Si", "8f", 0.2142, 0.3729, 0.1337], ["O", "8f", 0.0049, 0.3204, 0.8654], ["O", "8f", 0.0762, 0.2741, 0.1138], ["O", "8f", 0.0911, 0.483, 0.1204], ["O", "8f", 0.1148, 0.1158, 0.9408], ["O", "8f", 0.1704, 0.1151, 0.2957], ["O", "8f", 0.222, 0.1418, 0.7536], ["O", "8f", 0.2514, 0.1394, 0.486]], "relaxed_in": "r²SCAN", "starting_structure": "a measured one from the Crystallography Open Database"}, "ground_state": {"method": "r²SCAN", "program": "our DFT code", "energy_above_hull_meV_per_atom": 3, "magnetic_order": "none"}, "notes_on_the_results": {"notes": ["The highest energy at which Ba 5p holds most of the states is −9.85 eV, and the next band begins 2.85 eV above that.", "The rest of the states lies in shells that aren't named, such as most elements' outer s, or in no orbital, as between the atoms. At the conduction-band bottom it is so large that the named shells are a poor description. Most metals' empty p shells aren't projected on, so their neighbours' counts and shares take in part of that weight."]}, "run_times": {"this_property": ["Our DFT code, r²SCAN single point with density of states, 2 runs (48 atoms, 48 k-points, 324-point k-mesh for the density of states): 85 s to 1.9 min each on 16 vCPUs (AMD EPYC).", "Of these, the runs added for the analysis of the shells (methods run: r²SCAN) used 30 vCPU-minutes.", "Of these, the runs added for the analysis of the band edges (methods run: r²SCAN) used 23 vCPU-minutes.", "A calculation may also rest on runs that weren't added for it."]}}